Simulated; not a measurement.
{"property": "cleavage", "host": "IrAl", "host_structure": "B2", "plane": "(1 1 1)", "series": ["The cleavage of B2 IrAl", "The cleavage of B2 crystals on (1 1 1)"], "definition": "The work of separation is the energy to part the crystal at a cut, per unit area, and so is the sum of the two new faces' energies. The rigid one moves the two sides apart with no atom relaxed, and the traction is its slope with the opening. The cut is the one with the lowest relaxed work that was found in the plane's own cell, and the lowest work also counts any wider cell that was searched. Griffith's toughness is the stress intensity at which a sharp mode-I crack on this plane releases the lowest work, by anisotropic elasticity in plane strain. It is given as a range over the directions of the crack's front. It leaves out lattice trapping and plastic flow, so a ductile metal's real toughness is far higher. The z axis is the plane's normal, so a slab's upper face is (1 1 1).", "method": "r²SCAN in VASP 6.6.1 (a patched build), on 18 atoms that are 15.5 Å thick, in a cell of 4.23 × 4.23 Å at 60°, with about 12.5 Å of vacuum once they're apart. The learned potential PET-MAD ranked 2 cuts of the plane's own cell, and searched the lowest for other forms, in 60 relaxations from shakes and bursts of heat. It searched 1 doubled cell likewise, for reconstructions and stepped cuts, in 346 more. r²SCAN then relaxed the starts that are listed, and every value and structure here is DFT's. No atom was added or removed, and a reconstruction of a longer period would be missed. Proposed forms in which a layer peels off were left out, since in a metastable crystal they begin another phase. So were clean faces on which the search's heat or hard shakes had put an atom on another element's site, or sunk one metal below another, which takes diffusion. The slab's middle, with 4 of its atoms, was held as in the crystal. The rest was relaxed on 48 k-points, and the energy is on 121 k-points, with Methfessel–Paxton smearing of 0.2 eV and, where its faces differ, a dipole correction. A relaxation had that only if the slab has a gap and its two vacuum levels differ by over 1 eV. The closed cell has the same points in the plane, and its cut was opened by lengthening its third vector, with fewer points along that as it opens, which can move the curve's tail by up to 3% of the work. All values are from plane waves to 600 eV and the PAW datasets Ir_sv_GW and Al. Stresses were corrected for the basis's Pulay stress. Moments, parallel on each face, were tried on any d elements among the atoms that lose bonds. A magnetic state is given if it's over 4 meV lower, so where moments are just setting in, a traction can be too high by a few per cent of the peak. PBEsol, RPBE and r²SCAN+rVV10 repeated the key energies, and the traction at r²SCAN's peak, as single points on its structures, strained to their own lattices, but for r²SCAN+rVV10, which is on r²SCAN's. The other functionals had the starting moments of r²SCAN's magnetic states, and tried no others. Bader's charges are from critic2. Neighbours are listed out to 3.16 Å, or to 1.22 times the nearest one's distance if that is more, and gaps are those on the k-mesh. There is no spin–orbit coupling, zero-point motion or temperature.", "known_errors": "The main method missed its check against published measurements, most of them taken from abstracts or at second hand: Griffith's toughness was off by 64% (1.3 MPa√m) at the median of 12 measured planes of metallic crystals, and too low in 9, as plastic flow adds to the real one, and the order was right in 60% of the pairs whose measurements differ by over 30%. The plane of lowest toughness was one that is seen to cleave most readily in 36 of 47 crystals. In a sample of planes, a finer k-mesh or a thicker slab moved the work by under 1%, but by 3% where a face reconstructs deeply. Single points in a second code, our DFT code, on the same structures gave most works within 2%, and all within about 4%. With dispersion a slab still attracts its images: twice the vacuum raised such functionals' works by up to 0.013 J/m², which is 3% of a layered crystal's. A harder search of the wider cells was then added wherever a wider form competes, except in metallic elements, but such a plane may have a still lower one. The traction is that of the cut of the lowest rigid work, and on the learned potential another cut's peak is over 10% lower in 4% of planes.", "doubts": ["Some of these results are doubtful; see the notes after them."], "rigid_work_of_separation_J_per_m2": {"r2SCAN": 5.63, "PBEsol": 5.75, "RPBE": 4.69, "r2SCAN+rVV10": 6.26}, "relaxed_work_of_separation_J_per_m2": {"r2SCAN": 5.06, "PBEsol": 5.18, "RPBE": 4.18, "r2SCAN+rVV10": 5.67}, "relaxed_work_of_separation_in_a_wider_cell_J_per_m2": {"r2SCAN": 4.97, "PBEsol": 5.07, "RPBE": 4.07, "r2SCAN+rVV10": 5.6}, "agreement_on_the_lowest_work": "The methods span 1.53 J/m², or 31% of their mean size.", "peak_traction_GPa": {"r2SCAN": 34.8, "PBEsol": 34.0, "RPBE": 29.1, "r2SCAN+rVV10": 36.2}, "agreement_on_the_traction": "The methods span 7.1 GPa, or 21% of their mean size.", "opening_at_the_peak_r2SCAN_ang": 0.6, "Griffith_toughness_r2SCAN_MPa_sqrt_m": [1.33, 1.33], "stiffness_along_the_normal_r2SCAN_GPa": 439, "cut": {"bonds_broken_in_the_cell": "6 Ir–Al of 2.59 Å, 3 Ir–Ir of 2.99 Å, 3 Al–Al of 2.99 Å", "outermost_atoms": "1 Al on the upper face and 1 Ir on the lower", "gap_between_its_atomic_planes_ang": 0.86, "bonds_broken_per_nm2": 77.4, "rigid_work_per_broken_bond_r2SCAN_eV": 0.45}, "perfect_crystal_r2SCAN": {"space_group": "Pm-3m (221)", "conventional_cell_to_which_the_indices_refer": {"a_ang": 2.991}, "atoms": [{"element": "Ir", "neighbours_ang": "8 Al at 2.590, 6 Ir at 2.991", "bader_charge_e": -2.25}, {"element": "Al", "neighbours_ang": "8 Ir at 2.590, 6 Al at 2.991", "bader_charge_e": 2.25}]}, "rigid_opening_r2SCAN": {"columns": ["opening_ang", "energy_J_per_m2", "traction_GPa"], "rows": ["0 | 0.0 | 0.02", "0.15 | 0.162 | 19.5", "0.3 | 0.544 | 29.7", "0.45 | 1.031 | 33.9", "0.6 | 1.551 | 34.8", "0.8 | 2.234 | 33.0", "1.05 | 3.007 | 28.6", "1.4 | 3.889 | 21.8", "1.9 | 4.75 | 12.6", "2.6 | 5.302 | 4.53", "3.6 | 5.548 | 1.19", "apart | 5.635 | –"]}, "starts_on_the_coarser_mesh_r2SCAN": [{"start": "the rigid cut", "work_J_per_m2": 5.06, "ended": "as the one given"}, {"start": "a shake of the best", "work_J_per_m2": 5.06}, {"start": "the potential's lowest", "cells": 2, "cut": "another, which is stepped", "work_J_per_m2": 4.97}, {"start": "a trial of moments", "cells": 2, "cut": "another, which is stepped", "work_J_per_m2": 4.97, "ended": "as the one given"}], "relaxed_slab_r2SCAN": {"work_function_eV": {"upper_face": 4.76, "lower_face": 4.79}, "outermost_atoms_of_the_upper_face": [{"element": "Al", "depth_ang": 0.0, "moved_outwards_ang": -0.07, "moved_sideways_ang": 0.0, "neighbours_ang": "3 Ir at 2.594, 1 Ir at 2.606, 3 Al at 2.841", "bader_charge_e": 1.68}, {"element": "Ir", "depth_ang": 0.87, "moved_outwards_ang": -0.08, "moved_sideways_ang": 0.0, "neighbours_ang": "1 Al at 2.482, 3 Al at 2.510, 3 Al at 2.594, 3 Ir at 2.995", "bader_charge_e": -3.13}, {"element": "Al", "depth_ang": 1.45, "moved_outwards_ang": 0.2, "moved_sideways_ang": 0.0, "neighbours_ang": "3 Ir at 2.510, 3 Ir at 2.702, 1 Ir at 2.827, 3 Al at 2.841, 3 Al at 3.097", "bader_charge_e": 2.12}], "outermost_atoms_of_the_lower_face": [{"element": "Ir", "depth_ang": 0.0, "moved_outwards_ang": -0.22, "moved_sideways_ang": 0.0, "neighbours_ang": "1 Al at 2.385, 3 Al at 2.508, 3 Ir at 2.897", "bader_charge_e": -1.63}, {"element": "Al", "depth_ang": 0.57, "moved_outwards_ang": 0.07, "moved_sideways_ang": 0.0, "neighbours_ang": "3 Ir at 2.508, 3 Ir at 2.634, 1 Ir at 2.691, 3 Al at 3.042", "bader_charge_e": 1.99}, {"element": "Ir", "depth_ang": 1.56, "moved_outwards_ang": -0.05, "moved_sideways_ang": 0.0, "neighbours_ang": "1 Al at 2.514, 3 Al at 2.579, 3 Al at 2.634, 3 Ir at 2.897, 3 Ir at 2.978", "bader_charge_e": -1.69}, {"element": "Al", "depth_ang": 2.39, "moved_outwards_ang": -0.02, "moved_sideways_ang": 0.0, "neighbours_ang": "1 Ir at 2.385, 3 Ir at 2.579, 4 Ir at 2.594, 3 Al at 2.968, 3 Al at 3.042", "bader_charge_e": 2.26}], "structure": {"cell_ang": [[4.23, 0.0, 0.0], [2.115, 3.663, 0.0], [0.0, 0.0, 27.2]], "atoms_ang": ["Ir 2.115 1.221 6.475", "Al 0.000 0.000 7.047", "Ir 4.230 2.442 8.032", "Al 2.115 1.221 8.860", "Ir 6.345 3.663 9.737", "Al 4.230 2.442 10.546", "Ir 8.460 4.885 11.452", "Al 6.345 3.663 12.294", "Ir 10.575 6.106 13.158", "Al 8.460 4.885 14.021", "Ir 12.691 7.327 14.885", "Al 10.575 6.106 15.753", "Ir 14.806 8.548 16.581", "Al 12.691 7.327 17.505", "Ir 16.921 9.769 18.254", "Al 14.806 8.548 19.408", "Ir 19.036 10.990 19.986", "Al 16.921 9.769 20.859"]}}, "slab_in_the_wider_cell_r2SCAN": {"cell": "4.23 × 7.33 Å", "sort": "a stepped cut, which shares the atoms otherwise between the sides", "work_function_eV": 4.9, "moment_muB_per_cell": 0.54, "outermost_atoms_of_either_face": [{"element": "Ir", "depth_ang": 0.0, "neighbours_ang": "1 Al at 2.364, 3 Al at 2.527, 2 Ir at 2.868, 1 Ir at 2.893", "bader_charge_e": -1.73, "moment_muB": 0.13}, {"element": "Al", "depth_ang": 0.52, "neighbours_ang": "2 Ir at 2.527, 2 Ir at 2.617, 1 Ir at 2.701, 1 Ir at 2.718, 1 Al at 2.874, 2 Al at 3.081", "bader_charge_e": 1.86, "moment_muB": 0.0}, {"element": "Al", "depth_ang": 0.59, "neighbours_ang": "1 Ir at 2.525, 1 Ir at 2.558, 2 Ir at 2.597, 1 Ir at 2.621, 2 Al at 2.867, 1 Al at 3.031", "bader_charge_e": 1.85, "moment_muB": 0.0}, {"element": "Ir", "depth_ang": 1.49, "neighbours_ang": "1 Al at 2.493, 1 Al at 2.505, 4 Al at 2.602, 1 Al at 2.701, 2 Ir at 2.868, 2 Ir at 2.982, 1 Ir at 3.043", "bader_charge_e": -2.08, "moment_muB": 0.01}, {"element": "Ir", "depth_ang": 1.49, "neighbours_ang": "3 Al at 2.509, 1 Al at 2.558, 3 Al at 2.618, 1 Ir at 2.893, 1 Ir at 2.961, 2 Ir at 3.006", "bader_charge_e": -2.63, "moment_muB": 0.07}], "structure": {"cell_ang": [[4.23, 0.0, 0.0], [0.0, 7.327, 0.0], [0.0, 0.0, 28.0]], "atoms_ang": ["Ir -2.115 1.232 6.535", "Ir -2.115 6.082 8.028", "Al 0.000 -0.049 7.057", "Al 2.115 3.686 7.129", "Ir -4.230 2.473 8.023", "Ir -4.230 7.312 9.774", "Al -2.115 1.226 8.899", "Al 0.000 4.886 8.649", "Ir -6.345 3.672 9.750", "Ir -6.345 8.552 11.470", "Al -4.230 2.449 10.528", "Al -2.115 6.095 10.541", "Ir -8.460 4.877 11.448", "Ir -8.460 9.769 13.157", "Al -6.345 3.663 12.294", "Al -4.230 7.327 12.294", "Ir -10.576 6.105 13.157", "Ir -10.576 10.990 14.884", "Al -8.460 4.884 14.021", "Al -6.345 8.548 14.021", "Ir -12.691 7.327 14.884", "Ir -12.691 12.219 16.593", "Al -10.576 6.105 15.748", "Al -8.460 9.769 15.748", "Ir -14.806 8.543 16.572", "Ir -14.806 13.423 18.291", "Al -12.691 7.320 17.514", "Al -10.576 11.000 17.500", "Ir -16.921 9.783 18.267", "Ir -16.921 14.623 20.018", "Al -14.806 8.542 19.142", "Al -12.691 12.210 19.392", "Ir -19.036 11.014 20.013", "Ir -19.036 15.863 21.506", "Al -16.921 9.818 20.984", "Al -14.806 13.409 20.912"]}}, "notes_on_the_results": {"doubts": ["r²SCAN gave the host's atoms at the faces moments of up to 0.13 μB, though the crystal isn't a magnet. It tends to overstate metals' magnetism.", "From either of two starts, a single point for PBEsol's value kept under half the moments of the state that it repeats, so it may be another magnetic state's.", "From either of two starts, a single point for RPBE's value kept under half the moments of the state that it repeats, so it may be another magnetic state's."]}, "run_times": ["r²SCAN relaxation of the crystal, in VASP (2 atoms): 201 s on 16 vCPUs (AMD EPYC).", "a search of cuts and their faces on the learned potential PET-MAD (18 atoms): 197 s on 16 vCPUs (AMD EPYC).", "r²SCAN relaxation of a slab, in VASP (18 atoms): 836 s on 16 vCPUs (AMD EPYC).", "r²SCAN trial of moments, in VASP (18 atoms): 778 s on 16 vCPUs (AMD EPYC).", "r²SCAN relaxation of a slab, from a shake, in VASP (18 atoms): 1,412 s on 16 vCPUs (AMD EPYC).", "r²SCAN single point of the closed cell, in VASP (18 atoms): 315 s on 16 vCPUs (AMD EPYC).", "r²SCAN single point of a slab, in VASP, 2 runs (18 atoms): 550 to 1,695 s each on 16 vCPUs (AMD EPYC).", "r²SCAN single point of a partly opened cut, in VASP, 10 runs (18 atoms): 219 to 382 s each on 16 vCPUs (AMD EPYC, Intel Xeon).", "PBEsol relaxation of the crystal, in VASP (2 atoms): 13 s on 16 vCPUs (AMD EPYC).", "PBEsol single point of the closed cell, in VASP (18 atoms): 132 s on 16 vCPUs (AMD EPYC).", "PBEsol single point of a slab, in VASP, 2 runs (18 atoms): 225 to 539 s each on 16 vCPUs (AMD EPYC).", "PBEsol single point of a partly opened cut, in VASP (18 atoms): 140 s on 16 vCPUs (Intel Xeon).", "RPBE relaxation of the crystal, in VASP (2 atoms): 27 s on 16 vCPUs (AMD EPYC).", "RPBE single point of the closed cell, in VASP (18 atoms): 103 s on 16 vCPUs (AMD EPYC).", "RPBE single point of a slab, in VASP, 2 runs (18 atoms): 225 to 293 s each on 16 vCPUs (Intel Xeon).", "RPBE single point of a partly opened cut, in VASP (18 atoms): 112 s on 16 vCPUs (AMD EPYC).", "r²SCAN+rVV10 single point of the closed cell, in VASP (18 atoms): 306 s on 16 vCPUs (AMD EPYC).", "r²SCAN+rVV10 single point of a slab, in VASP, 2 runs (18 atoms): 442 to 690 s each on 16 vCPUs (AMD EPYC, Intel Xeon).", "r²SCAN+rVV10 single point of a partly opened cut, in VASP (18 atoms): 541 s on 16 vCPUs (Intel Xeon).", "a search of faces in a wider cell on the learned potential PET-MAD, 2 runs (36 atoms): 409 to 896 s each on 16 vCPUs (AMD EPYC).", "r²SCAN relaxation of a slab, in VASP, 3 runs (36 atoms): 671 to 3,291 s each on 32 vCPUs (AMD EPYC, Intel Xeon).", "r²SCAN single point of a slab, in VASP, 3 runs (36 atoms): 1,619 to 8,776 s each on 32 vCPUs (Intel Xeon).", "PBEsol single point of a slab, in VASP, 3 runs (36 atoms): 1,241 to 2,101 s each on 32 vCPUs (AMD EPYC).", "RPBE single point of a slab, in VASP, 3 runs (36 atoms): 1,081 to 2,392 s each on 32 vCPUs (AMD EPYC, Intel Xeon).", "r²SCAN+rVV10 single point of a slab, in VASP, 3 runs (36 atoms): 1,506 to 7,108 s each on 32 vCPUs (AMD EPYC, Intel Xeon).", "r²SCAN phonons and stiffness of the unstrained crystal, in VASP (32 atoms): 706 s on 32 vCPUs (AMD EPYC)."]}